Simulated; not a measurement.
{"film": "amorphous In–Ga–Zn oxide (In:Ga:Zn = 5:1:3)", "atoms_in_a_cell": {"In": 40, "Ga": 8, "Zn": 24, "O": 96}, "method": "Plane-wave PAW calculations in our DFT code, on periodic amorphous cells of about 72 metal atoms, which a learned potential quenched and r²SCAN relaxed. The other methods are single points there, and the nuclei are at rest. DD-PBE0 has 1/ε∞ of exact exchange, and HISS is a double range-separated hybrid. DD-RSH-CAM has Thomas and Fermi's range here, counting the d shells, which isn't fitted to ε(q) as the published method's is. In the gaps that share is 0.255 and that range 1.28 Å⁻¹, while for ε∞ DD-PBE0's share is 1.11 over r²SCAN's ε∞ of the cell. The structures are from the one k-point (¼, ¼, ¼), and the levels and masses from a 2×2×2 mesh that includes Γ. Permittivities are by perturbation theory, with the field on a shifted 2×2×2 mesh. The middle of the smooth cutoff is at 540 eV, or 510 in the hybrids and 570 in TASK, and the ageing's trials were at 330.", "film's_making": "The film is modelled by 6 cubic, periodic and stoichiometric cells of 168 atoms, with no surface and no hydrogen of their own. A learned potential cooled each from a melt, at 10 K/ps from 1,900 to 700 K, at no pressure. 2 more of this film's cells were dropped for beginning to crystallise. r²SCAN relaxed the cells to zero pressure, though a cube keeps a shear stress of about 1 GPa, and aged them: it put a vacancy (neutral, and +2) or a proton at each O, or a hydride beside each metal atom, relaxed, undid that and relaxed again, and kept any form that was over 0.04 eV lower with no O–O or metal–metal bond. A wider search can still find lower ones. A sputtered or ALD film isn't made so, and its structure may differ.", "definitions": "The gap is from the highest filled level to the lowest empty one. The former is a localised tail state, so it isn't a Tauc gap. An edge's zero is the electrostatic potential within 0.5 Å of the O nuclei, less the free atom's, as a mean. It depends on the PAW datasets, so only changes between films in one method mean anything. Those aren't band offsets, since the zero moves with O's neighbours, as a core level does. The mass is the mean of three at the conduction band's minimum, with no carriers. The ions' part is harmonic and at fixed strain, and one soft mode can raise it greatly, so a film's is its cells' median. A metal atom is bonded to each O within 2.65 Å for In, 2.4 for Ga and 2.5 for Zn. The number of atoms that a state is spread over is the inverse of the sum of their shares' squares. Bragg strength is the mean of the three largest |⟨exp(ik·r)⟩|², and crystal-like atoms are counted by Steinhardt's q₆, each for the more ordered of the cations and the anions. A cell that passed 0.35 or 25% was dropped.", "known_errors": "In one cell of InGaZnO₄, Γ alone gave gaps within 0.05 eV (1.1%) of this mesh's in r²SCAN, TASK, HSE06, PBE0, DD-RSH-CAM and G₀W₀, and finer meshes raised r²SCAN's ε∞ by 0.4%. G₀W₀'s gap there, at Γ, was 21% wider from HSE06 than from r²SCAN. Before any ageing, eight cells of InGaZnO₄ that were three times as large had mean gaps at Γ 11 ± 4% narrower in r²SCAN and 7 ± 2% in HSE06 than eight of this size (with standard errors). So the gap isn't converged in size, probably since a larger cell holds a deeper tail state. In r²SCAN those cells were 1.3 ± 0.8% denser, and their mean bonds 0.1 to 0.2% longer. For ten cells drawn at random across the films, r²SCAN in VASP (at 600 eV, with its own PAW datasets) gave gaps at Γ 1.2 to 2.7% narrower than our DFT code's, and pressures of 0.8 to 1.1 GPa, which our DFT code's stiffnesses turn into 0.8 to 1.2% more volume. With harder datasets, at 750 eV and Γ alone, one of them had −0.6 GPa.", "lab_check": "Against measured films, r²SCAN's densities of InGaZnO₄, In₂O₃ and Ga₂O₃ were 2.3% off and the peaks of six bond lengths 0.9% (root mean squares), within our bars of 5 and 2%. Ten measured gaps, of eight compositions from In:Ga:Zn 1:0:1 to Ga₂O₃, were compared with the nearest of ours. On average HSE06's were 21% too narrow, which misses our bar of 15%, r²SCAN's 56%, TASK's 25% and those of G₀W₀ on r²SCAN 6%, while HISS's were 8% too wide, DD-PBE0's 9% and DD-RSH-CAM's 34%. A measured gap is an extrapolated onset, which leaves out the tail states that set these. HSE06's changes with composition were off by 18% of the measured changes (0.14 eV), within our bar of 50%. With no bar set, for InGaZnO₄ and Ga₂O₃ the root of DD-PBE0's ε∞ was 3 to 5% under the refractive index at 620 to 980 nm, and that ε∞ with the ions' part was 1 and 10% over the static permittivity. The masses and edges weren't checked.", "cell": 5, "structure_in_r²SCAN": {"cube's_side_Å": 12.9703, "positions_Å": ["In 10.618 6.845 2.813", "In 7.763 11.755 4.677", "In 10.467 6.436 6.832", "In 1.378 12.118 3.431", "In 3.908 0.088 8.729", "In 7.265 6.259 1.557", "In 1.571 11.216 6.571", "In 12.756 9.400 1.852", "In 9.637 9.074 9.337", "In 3.682 5.039 0.159", "In 0.819 1.376 10.168", "In 4.704 5.995 3.204", "In 12.908 8.471 9.832", "In 2.864 2.690 2.340", "In 11.561 11.706 5.053", "In 1.226 6.357 2.613", "In 6.188 2.868 0.789", "In 9.039 3.380 9.107", "In 7.351 6.134 8.604", "In 11.030 12.227 1.607", "In 12.365 11.198 11.692", "In 8.937 4.332 3.626", "In 9.215 9.720 2.331", "In 9.579 5.136 12.646", "In 4.606 11.140 5.381", "In 6.712 1.840 3.828", "In 7.404 12.270 1.418", "In 3.190 7.808 5.158", "In 3.847 1.191 5.480", "In 9.194 2.285 0.903", "In 12.449 3.812 7.950", "In 4.493 5.549 7.321", "In 3.358 9.083 8.117", "In 6.533 0.990 7.295", "In 5.207 3.146 9.858", "In 3.632 1.192 11.898", "In 4.430 12.549 2.392", "In 2.429 10.880 10.486", "In 1.273 6.436 7.592", "In 7.116 0.784 11.116", "Ga 10.494 8.358 12.594", "Ga 12.745 8.481 5.133", "Ga 2.248 4.341 5.097", "Ga 9.491 8.954 5.432", "Ga 4.867 8.326 0.063", "Ga 1.129 5.301 10.614", "Ga 7.085 9.529 7.208", "Ga 10.331 0.474 10.231", "Zn 11.566 3.199 11.416", "Zn 9.284 11.920 7.401", "Zn 3.057 9.371 2.212", "Zn 11.233 1.544 3.797", "Zn 5.586 8.601 9.838", "Zn 9.343 1.917 6.301", "Zn 8.900 11.107 11.891", "Zn 3.988 6.289 10.422", "Zn 2.562 2.899 7.982", "Zn 11.992 4.729 4.701", "Zn 6.775 4.917 11.578", "Zn 5.864 9.202 3.173", "Zn 6.962 3.772 6.290", "Zn 0.833 0.724 0.908", "Zn 12.112 3.705 1.835", "Zn 12.239 11.550 8.740", "Zn 12.892 6.413 12.942", "Zn 10.988 5.991 9.959", "Zn 7.666 8.094 11.527", "Zn 5.432 11.086 11.924", "Zn 1.352 3.174 12.680", "Zn 11.844 1.006 7.350", "Zn 6.961 6.951 5.185", "Zn 2.062 8.310 12.360", "O 12.459 12.907 3.537", "O 2.939 7.577 3.094", "O 7.850 2.582 7.581", "O 2.884 1.179 7.257", "O 12.254 5.687 1.728", "O 2.779 2.678 4.424", "O 0.747 2.606 1.526", "O 7.190 11.715 11.318", "O 7.142 4.294 9.748", "O 7.911 0.224 3.238", "O 3.156 9.763 6.070", "O 11.748 1.485 10.668", "O 5.829 1.110 9.289", "O 1.450 10.386 2.430", "O 7.767 2.996 2.339", "O 1.606 5.129 12.538", "O 12.404 7.911 3.375", "O 7.759 6.413 12.425", "O 0.992 9.743 11.378", "O 7.335 10.496 2.856", "O 1.584 1.108 12.140", "O 7.931 3.711 12.670", "O 3.613 9.112 10.172", "O 3.018 4.962 2.234", "O 0.582 12.178 10.126", "O 9.174 8.253 3.794", "O 11.706 9.632 0.053", "O 0.427 2.014 8.179", "O 10.842 3.483 0.258", "O 3.328 7.194 7.172", "O 11.079 3.441 3.528", "O 5.309 7.788 4.463", "O 4.844 4.668 11.313", "O 2.484 5.643 9.419", "O 3.510 9.512 0.329", "O 5.251 12.932 4.287", "O 8.532 10.317 8.100", "O 9.686 8.038 1.223", "O 0.624 7.074 11.189", "O 8.118 8.093 6.409", "O 12.703 12.123 6.961", "O 12.177 5.311 6.546", "O 5.461 12.070 0.692", "O 1.120 7.368 5.608", "O 7.704 1.008 0.238", "O 7.818 7.929 9.563", "O 2.695 11.254 8.386", "O 5.045 12.513 7.007", "O 9.187 11.297 0.899", "O 0.837 4.856 4.038", "O 10.654 2.712 7.750", "O 8.272 2.987 5.008", "O 5.358 6.667 9.112", "O 0.964 7.796 0.997", "O 0.201 10.285 5.127", "O 0.486 3.501 10.887", "O 3.996 12.203 10.968", "O 11.542 10.078 9.789", "O 10.955 6.667 12.002", "O 5.092 1.867 2.326", "O 10.844 0.789 5.577", "O 3.785 7.009 12.284", "O 11.111 10.556 2.891", "O 6.525 5.602 6.662", "O 4.439 3.651 8.026", "O 10.610 12.729 8.527", "O 3.377 2.882 0.289", "O 9.231 5.387 8.078", "O 10.201 5.776 4.657", "O 1.764 4.378 6.908", "O 2.512 0.429 2.160", "O 3.761 5.460 5.101", "O 5.730 2.266 5.674", "O 10.990 7.558 8.870", "O 4.345 10.514 3.261", "O 1.176 8.523 8.219", "O 9.281 9.205 11.478", "O 6.004 9.096 11.769", "O 12.780 12.145 0.570", "O 10.187 4.389 10.631", "O 11.108 8.310 6.065", "O 2.604 12.325 5.085", "O 3.075 1.819 9.899", "O 5.585 4.943 1.253", "O 6.574 10.365 5.620", "O 6.975 5.726 3.629", "O 12.789 5.487 9.148", "O 10.454 12.128 11.495", "O 9.637 10.828 5.449", "O 8.835 1.526 10.241", "O 5.564 2.026 11.817", "O 5.831 7.851 1.602", "O 9.236 5.477 1.835", "O 8.140 0.073 6.344", "O 5.532 9.391 8.084", "O 10.487 1.146 2.006"], "greatest_shear_stress_from_being_held_cubic_GPa": 2.0}, "network_in_r²SCAN": {"percent_of_atoms_by_their_number_of_bonds": {"In": {"4": 2, "5": 48, "6": 48, "7": 2}, "Ga": {"4": 88, "5": 12}, "Zn": {"4": 71, "5": 29}, "O": {"3": 30, "4": 69, "5": 1}}, "bonds'_quartiles_Å": {"In–O": [2.109, 2.166, 2.235], "Ga–O": [1.829, 1.867, 1.88], "Zn–O": [1.965, 1.998, 2.047]}, "percent_of_linked_polyhedra_that_share": {"a corner": 77, "an edge": 22, "a face": 1}, "radius_of_a_cell's_widest_void_to_the_nuclei_Å": 2.7, "Bragg_strength": 0.19, "percent_of_crystal-like_atoms": 2, "mean_Bader_charges_e": {"In": 1.93, "Ga": 1.92, "Zn": 1.31, "O": -1.29}}, "edge_states_in_HSE06": {"highest_filled": {"atoms_that_it_is_spread_over": 13, "percent_on": {"In": 3, "Ga": 0, "Zn": 10, "O": 87}}, "lowest_empty": {"atoms_that_it_is_spread_over": 154, "percent_on": {"In": 32, "Ga": 4, "Zn": 13, "O": 51}}}, "warnings_on_these_values": ["permittivities: soft_polar_mode"], "values": {"gap, in eV": {"r²SCAN": 0.98, "TASK": 1.88, "HSE06": 2.06, "HISS": 2.96, "DD-PBE0": 2.79, "DD-RSH-CAM": 3.55, "G₀W₀ on r²SCAN": 2.33}, "valence edge against a reference at the O atoms, in eV": {"r²SCAN": -10.14, "TASK": -10.64, "HSE06": -10.95, "HISS": -11.98, "DD-PBE0": -11.4, "DD-RSH-CAM": -12.19}, "conduction edge against a reference at the O atoms, in eV": {"r²SCAN": -9.15, "TASK": -8.76, "HSE06": -8.9, "HISS": -9.01, "DD-PBE0": -8.61, "DD-RSH-CAM": -8.64}, "electron's effective mass, in m₀": {"r²SCAN": 0.205, "TASK": 0.259, "HSE06": 0.233}, "optical permittivity ε∞": {"r²SCAN": 4.37, "DD-PBE0": 3.92}, "ions' part of the static permittivity": {"r²SCAN": 10.1}, "density, in g/cm³": {"r²SCAN": 6.28}, "mean In–O bond, in Å": {"r²SCAN": 2.185}, "mean Ga–O bond, in Å": {"r²SCAN": 1.865}, "mean Zn–O bond, in Å": {"r²SCAN": 2.017}, "mean number of bonds of In": {"r²SCAN": 5.5}, "mean number of bonds of Ga": {"r²SCAN": 4.12}, "mean number of bonds of Zn": {"r²SCAN": 4.29}, "mean number of bonds of O": {"r²SCAN": 3.71}}, "ageing_in_r²SCAN": {"trials": 710, "of_which_lowered_the_cell": 4, "lower_forms_taken": 4, "each_cell's_fall_in_energy_eV": [0.64], "like_trials_afterwards_at_random_sites": 24, "falls_of_over_0.04_eV_in_those": []}, "note_on_the_runs": "A run of the ageing, or of its test, holds dozens to hundreds of relaxations, of which only the longest gives the steps and atoms below. A figure in a warning there is one run's.", "run_times": ["anneals by molecular dynamics, and relaxations with a learned potential, and not DFT, 7 runs (168 atoms): 139 to 1,126 s each on one shared H100.", "r²SCAN relaxation of the atoms and the volume, in our DFT code, 3 runs (168 atoms): 13 to 21 s each on one H200.", "r²SCAN relaxations that age the cell, in our DFT code, 3 runs (169 atoms): 258 to 1,214 s each on one H200.", "permittivities by perturbation theory, in r²SCAN and then DD-PBE0, in our DFT code (168 atoms): 184 s on one H200.", "single points in r²SCAN, TASK, HSE06, HISS, DD-PBE0, DD-RSH-CAM, with the search for lower states, in our DFT code (168 atoms): 187 s on one H200.", "G₀W₀ on r²SCAN, in our DFT code (168 atoms): 47 s on one H200.", "effective masses by perturbation theory, in r²SCAN, TASK and HSE06, in our DFT code (168 atoms): 27 s on one H200.", "r²SCAN relaxations that test the cell's ageing, in our DFT code (167 atoms): 99 s on one H200."]}